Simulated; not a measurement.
{"series": "The residual resistivity of Mo5Si3 (W5Si3 type) as it loses its order", "what_changes": "the long-range chemical order, and lastly the lattice", "about": "These values are gathered from the members' own records, and the series may have further members that aren't given here. A pair of members is compared in the methods that have both. The methods disagree on it if two put it in opposite orders, each by more than any stated margin, and it's otherwise too close to tell if one is within that margin. Signs are counted likewise. A percentage is null where the mean size is within the margin. Agreement between methods doesn't show that they're right.", "quantities": [{"quantity": "the residual resistivity, in µΩ·cm", "methods_and_checks": [{"for": ["an order of 0.76"], "about": "The Kubo–Greenwood formula on plane-wave DFT in VASP, with our own extrapolation from an added scattering rate η to none, in three random supercells of about 200 sites, with their atoms at rest after relaxations by a learned potential and then PBEsol. The cells' scatter leaves a value unsure by several per cent or more, in all the methods alike, so close members' order is unsure. We didn't calculate whether a crystal would hold so much disorder. We compared about 680 of our results with about 3 defects for each 100 sites, in PBEsol, with the dilute limit by another method and program, which they needn't match exactly. In hosts with ample carriers, about 530 defects with no spin gave a median of 0.99 times that limit, with four fifths between 0.78 and 1.22 times, and all between 0.3 and 2.5. Another 70 weak scatterers, whose limit is under 5 µΩ·cm, gave 0.8 to 2.3 times, and 34 that were run with spin 0.2 to 1.9. In semimetals and other hosts with few carriers, 46 gave 0.1 to 3.3 times. That leaves out the cases that we call unresolved and ten whose guests lay in another place, and no larger amount was compared. The functionals share these errors, so their spread is no bound on them. This method narrowly passed its lab check on crystals. r²SCAN (or PBEsol, for three with moments) was off by a factor of 1.32 on average, where our limit for passing is 1.35, against the measured residual resistivities of 21 crystals with 2 to 26% of vacancies or solutes. It gave 0.6 to 1.3 times the measured value, but 3.5 times for one nitride whose perfect crystal is unstable. It put in the right order all ten pairs that differ only in amount, and whose measured values differ by over 20%. None had interstitials or exchanged atoms, and none was of NiAl, TiN, Ru, Mo, Rh or Ir."}, {"for": ["amorphous"], "about": "The Kubo–Greenwood formula on plane-wave DFT in VASP, with our own extrapolation from an added scattering rate η to none, in three glasses of about 140 atoms that a learned potential quenched, with their atoms at rest after relaxations by a learned potential and then PBEsol. The cells' scatter leaves a value unsure by several per cent or more, in all the methods alike, so close members' order is unsure. We haven't tested the size of the glass's cell, or the speed of its quench. This method missed its lab check on glasses. r²SCAN (or PBEsol, for one with moments) was off by a factor of 1.5 on average, where our limit for passing is 1.35, against the measured resistivities of 14 amorphous alloys of transition metals with Si, Al or N. It was too low for 12 of them, and sevenfold too low for the richest in Si. It also put two of Ti with Si in the wrong order, among three pairs that differ only in composition. All were of two elements, only one had N, and none had Cu, Ru, Rh, Ir, B, C, O or two transition metals."}], "members": [{"member": "an order of 0.76", "note": "The perfect crystal should give zero, but gives 19 µΩ·cm in r²SCAN, 21 µΩ·cm in PBEsol and 21 µΩ·cm in LDA, as the fit can take low transitions between a crystal's own bands for scattering. But these cells' spectrum in PBEsol is flat on average up to 0.3 eV, and each method's value is within 10% of what its lowest 0.05 eV gives with no fit, so the fit probably doesn't err so here.", "r²SCAN": 141.0, "PBEsol": 136.0, "LDA": 134.0}, {"member": "amorphous", "r²SCAN": 170.0, "PBEsol": 162.0, "LDA": 160.0}], "agreement": {"margin": 2.0, "all methods": {"on_each_member's_sign": {"agree": 2, "disagree": 0}, "on_each_pair's_order": {"agree": 1, "disagree": 0}}, "PBEsol against r²SCAN": {"on_each_member's_sign": {"agree": 2, "disagree": 0}, "on_each_pair's_order": {"agree": 1, "disagree": 0}, "mean_difference": -6.5, "mean_absolute_difference_as_percent_of_the_mean_size": 4.2, "mean_absolute_difference_in_changes_between_members_as_percent_of_their_mean_size": 10.3}, "LDA against r²SCAN": {"on_each_member's_sign": {"agree": 2, "disagree": 0}, "on_each_pair's_order": {"agree": 1, "disagree": 0}, "mean_difference": -8.5, "mean_absolute_difference_as_percent_of_the_mean_size": 5.5, "mean_absolute_difference_in_changes_between_members_as_percent_of_their_mean_size": 10.3}}}]}